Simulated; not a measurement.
{"formula": "LiZnP", "space_group": "F-43m", "property": "relaxed structure and ground state", "method": {"name": "vdW-DF2", "program": "VASP 6.6.1", "in_general": "The crystal is relaxed with density functional theory in VASP, a plane-wave PAW code, using vdW-DF2, a nonlocal van der Waals functional, with spin. DFT starts from a learned potential's guess (PET-MAD or PET-OMat) where that lies near the starting structure, and from the starting structure too where the guess goes far. A few collinear magnetic orders are tried wherever a moment survives, and the relaxation keeps the starting symmetry unless such an order lowers it. All this is at 0 K, for perfectly ordered crystals, without zero-point energy, spin–orbit coupling or a Hubbard U. VASP gives the energies, forces and stresses, and our own optimiser moves the atoms and the cell, with the stress corrected for the finite cutoff."}, "structure": {"cell": {"a": 5.895}, "sites": [["Li", "4a", 0, 0, 0], ["Zn", "4b", 0.5, 0.5, 0.5], ["P", "4c", 0.25, 0.25, 0.25]], "relaxed_in": "vdW-DF2", "starting_structure": "a measured one from the Crystallography Open Database", "before_relaxation": {"space_group": "F-43m", "cell": {"a": 5.779}, "sites": [["Li", "4a", 0, 0, 0], ["Zn", "4b", 0.5, 0.5, 0.5], ["P", "4c", 0.25, 0.25, 0.25]]}}, "values": {"volume_Å3_per_atom": 17.07, "density_g_per_cm3": 3.35, "formation_energy_eV_per_atom": -0.623, "band_gap_eV": 0.97, "least_direct_gap_eV": 0.97, "magnetic_order": "none"}, "measured": ["Measured at an unlisted temperature: a = 5.779 Å (Monatshefte für Chemie 80, 734, 1949; COD 1538772). The relaxed volume is 6.1% larger."], "notes_on_the_results": {"notes": ["Relaxed LiZnP: space group F-43m, 3 atoms in the primitive cell, 17.07 Å³ per atom, 3.35 g/cm³", "Neighbours: Li has 4 P at 2.55 Å and 6 Zn at 2.95 Å [LiP₄ tetrahedron]. Zn has 4 P at 2.55 Å and 6 Li at 2.95 Å [ZnP₄ tetrahedron]. P has 4 Li at 2.55 Å and 4 Zn at 2.55 Å [PLi₄Zn₄ cube].", "Formation energy: −0.623 eV per atom, from bcc Li (space group Im-3m), hcp Zn (space group P6_3/mmc) and black P (space group Cmce; measured enthalpies start from red P or else from white P, which lies higher).", "Magnetism: no moments survive from a start with parallel spins.", "Band gap (vdW-DF2): 0.97 eV, direct, at Γ."]}, "run_times": {"this_calculation": ["VASP, vdW-DF2 single point, 3 runs (3 atoms): from 8 s (7×7×7 k-mesh) to 12 s (8×8×8 k-mesh) on 16 vCPUs, summing to 30 s.", "The learned potential PET-OMat, finite-difference Hessian to precondition DFT's relaxation, 2 runs (3 atoms): 8 to 9 s each on 4 vCPUs (AMD EPYC).", "VASP, vdW-DF2 relaxation, 2 runs (3 atoms, 3 steps): 25 s (5×5×5 k-mesh) and 31 s (6×6×6 k-mesh) on 16 vCPUs.", "VASP, vdW-DF2 single point with band energies (3 atoms, 7×7×7 k-mesh, bands at 116 k-points): 20 s on 16 vCPUs (Intel Xeon).", "Together these used 29 vCPU-minutes."]}}